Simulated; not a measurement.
{"formula": "NiCuZnAl", "space_group": "F-43m", "property": "relaxed structure and formation energy", "method": {"name": "r²SCAN", "program": "dft", "known_error": "On alloys and other crystals with few anions or none in our tests, it missed measured formation enthalpies by 0.05 eV per atom and volumes by 1.5% on average. Its competing phases and elements may have used any of our builds. Put on one zero, their energies agreed within 0.13 meV per atom in nine of ten, but about one magnetic run in fifty ended in another state."}, "notes": ["A learned potential took the relaxation's first steps, and DFT finished it. No distortion of lower symmetry was looked for, except any that an order of spins or orbitals brings, so the crystal may be unstable against one.", "The hull is built from a list of measured and predicted phases of these elements, in the same method. Most of those were relaxed by a learned potential and then loosely by DFT, which in a few left the potential's cell as it was.", "In our tests the cohesive energies of 22 transition metals missed by 0.4 eV per atom on average, and a compound carries its elements' errors in proportion.", "The states at the Fermi level are averaged over about 0.1 eV.", "Our list of phases has no other structure of this formula, so none was compared."], "values": {"formation_energy_eV_per_atom": -0.327, "energy_above_hull_meV_per_atom": 67, "cohesive_energy_eV_per_atom": 3.73, "band_gap_eV": 0.0, "states_at_fermi_level_per_eV_per_atom": 0.32, "unenhanced_sommerfeld_coefficient_mJ_per_K2_per_mol_of_atoms": 0.75, "density_g_per_cm3": 7.35, "volume_Å3_per_atom": 12.12, "magnetic_order": "none", "dimensions_of_bonding": 3, "is_polar": false, "nearest_neighbours_Å": {"Cu–Zn": 2.51, "Ni–Al": 2.51, "Ni–Zn": 2.51}, "neighbours": {"Ni": "4 Zn at 2.51 Å, 4 Al at 2.51 Å and 6 Cu at 2.89 Å", "Cu": "4 Zn at 2.51 Å, 4 Al at 2.51 Å and 6 Ni at 2.89 Å", "Zn": "4 Cu at 2.51 Å, 4 Ni at 2.51 Å and 6 Al at 2.89 Å", "Al": "4 Ni at 2.51 Å, 4 Cu at 2.51 Å and 6 Zn at 2.89 Å"}, "lowest_mixture_of_other_formulas": [{"formula": "NiAl", "space_group": "Pm-3m", "share_of_atoms": 0.5, "formation_energy_eV_per_atom": -0.676, "structure_is_from": "the Materials Project"}, {"formula": "Cu5Zn8", "space_group": "I-43m", "share_of_atoms": 0.342, "formation_energy_eV_per_atom": -0.126, "structure_is_from": "the Materials Project"}, {"formula": "Cu3Zn", "space_group": "Pm-3m", "share_of_atoms": 0.158, "formation_energy_eV_per_atom": -0.076, "structure_is_by_analogy": true}], "energy_above_that_mixture_meV_per_atom": 67}, "structure": {"cell": {"a": 5.788}, "sites": [["Ni", "4a", 0, 0, 0], ["Cu", "4b", 0.5, 0.5, 0.5], ["Zn", "4c", 0.25, 0.25, 0.25], ["Al", "4d", 0.75, 0.75, 0.75]], "relaxed_in": "r²SCAN", "before_relaxation": {"source": "a calculated one from the Open Quantum Materials Database", "space_group": "F-43m", "cell": {"a": 5.826}, "sites": [["Ni", "4a", 0, 0, 0], ["Cu", "4b", 0.5, 0.5, 0.5], ["Zn", "4c", 0.25, 0.25, 0.25], ["Al", "4d", 0.75, 0.75, 0.75]]}}, "notes_on_the_results": {"notes": ["The formation energy is relative to ferromagnetic fcc Ni, fcc Cu, hcp Zn and fcc Al.", "No lower state came from starting with parallel or opposed spins."]}, "run_times": {"relaxation_and_ground_state": ["The learned potential PET-OMat, first guess at the structure, which DFT may not use (4 atoms): 9 s on 4 vCPUs (AMD EPYC).", "r²SCAN single point, 8 runs: from 6 s (4 atoms, 9×9×9 k-mesh, light settings) to 22 s (8 atoms, 432 k-points, spin-polarised, light settings) on 4 vCPUs (Intel Xeon), summing to 81 s.", "r²SCAN relaxation, 2 runs (4 atoms, 5 steps): 11 s (9×9×9 k-mesh) and 23 s (16×16×16 k-mesh) on 4 vCPUs (Intel Xeon).", "r²SCAN single point with band energies (4 atoms, 1,024 k-points, bands at 145 k-points): 10 s on 4 vCPUs (Intel Xeon).", "Together these used 8.9 vCPU-minutes."]}}